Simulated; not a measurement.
{"material": "amorphous Sn₅₅Al₃₈Ge₇ oxide", "family": "amorphous oxide semiconductors", "design": {"base": "Sn", "second": "Al", "second_percent": 38, "third": "Ge", "third_percent": 7, "fourth": null, "fourth_percent": 0}, "nominal_atomic_percent": {"Al": 13.52, "Ge": 2.49, "O": 64.41, "Sn": 19.57}, "method": "One cell of this glass, which learned potentials quenched from the melt and DFT then relaxed. One cell's values scatter about the glass's. Springs kept the hot anions from pairing. So fast a quench leaves more disorder than a real glass has, and the composition may really crystallise or unmix. VASP then calculated the cells in r²SCAN+rVV10 at one k-point, without spin. A cell counts as relaxed if no force is over 0.15 eV/Å. A learned potential proposes how the ions follow a strain or a field, and directions in which it slides are pinned. That can leave one cell's modulus a fifth too high. The moduli are Voigt's averages, an upper bound. Neighbours are counted within 1.32 times the cation's usual distance to its three nearest anions, and their means are over the cations. The mean bond length averages each kind of bond's median. The formation energy is from the elements' crystals and molecules, whose runs had their own cutoff and k-meshes, with no correction. The electrons' responses are plain r²SCAN's. The spectrum is of independent electrons on a finer mesh, with the empty bands raised by HSE06's shift. Tauc's line is fitted where α is 30,000 to 200,000 per cm, and no gap is given where it ends well below the cells' lowest transitions. The index is at 633 nm, from ε∞ in a finite field, with that spectrum's dispersion.", "check_against_measurements": {"summary": "Against measurements on dense films and bulk glasses of oxides and oxynitrides, this method's mean error, and its root-mean-square error in a change, were: density 1% low and 5% (45 cases); Young's modulus 18% low and 21% (29 cases); index 1% high and 3% (34 cases); dielectric constant κ 3% low and 37% (76 cases); Tauc gap 13% low and 23% (31 cases, and 1 with no value). Over amorphous materials of all sorts, they were 1% high and 2% for 50 bond lengths, and 1% high and 13% for 53 coordination numbers. No formation energy or thermal conductivity was compared.", "properties": {"density": {"bar": "met", "least_change_taken_as_resolved": "12%"}, "Young's modulus": {"bar": "missed, with an error in a change of 21% (23% among films), against a bar of 11% and 64% for predicting no change", "least_change_taken_as_resolved": "26%"}, "refractive index": {"bar": "missed, with an error in a change of 4.1% among films, against a bar of 3.5% and 19% for predicting no change", "least_change_taken_as_resolved": "7%"}, "dielectric constant κ": {"bar": "missed, with an error in a change of 37% (45% among films), against a bar of 15% and 90% for predicting no change", "least_change_taken_as_resolved": "57%"}, "mean bond length": {"bar": "missed, with an error in a change of 2.7% among films, against a bar of 2% and 22% for predicting no change", "least_change_taken_as_resolved": "4%"}, "mean coordination number": {"bar": "missed, with an error in a change of 13% (15% among films), against a bar of 10% and 69% for predicting no change", "least_change_taken_as_resolved": "17%"}}}, "atoms_in_the_cell": {"Al": 14, "Ge": 2, "O": 65, "Sn": 20}, "density_g_per_cm3": 5.372, "youngs_modulus_gpa": 144.5, "mean_coordination": 5.333, "mean_bond_length_angstrom": 1.97, "formation_energy_ev_per_atom": -2.239, "bulk_modulus_gpa": 113.985, "shear_modulus_gpa": 56.064, "failures": [], "structure_from_the_learned_potential": {"cubic_cell_side_angstrom": 10.698, "positions_angstrom": {"Al": [[3.596, 0.566, 7.259], [2.854, 9.275, 2.666], [5.706, 8.849, 6.527], [0.988, 0.344, 4.84], [3.168, 7.49, 0.7], [8.141, 1.639, 10.61], [9.07, 2.493, 3.892], [5.341, 5.842, 8.135], [5.212, 2.84, 9.423], [6.034, 7.037, 3.942], [8.199, 4.256, 9.367], [9.759, 2.67, 6.594], [1.055, 10.402, 7.626], [9.12, 10.378, 2.422]], "Ge": [[9.034, 7.395, 4.064], [6.169, 0.476, 1.737]], "O": [[2.434, 5.516, 4.531], [2.811, 9.143, 10.368], [9.276, 0.329, 0.743], [7.019, 1.874, 1.231], [1.806, 8.056, 1.941], [9.574, 6.192, 2.713], [10.459, 8.214, 10.472], [0.177, 0.08, 3.015], [2.324, 3.41, 1.906], [6.85, 2.588, 6.096], [3.73, 6.523, 7.506], [8.676, 3.793, 7.662], [10.608, 7.188, 4.848], [8.791, 6.521, 6.831], [7.983, 3.793, 2.977], [10.608, 9.841, 6.031], [0.311, 5.55, 0.809], [1.44, 8.646, 7.736], [6.918, 5.474, 8.91], [5.825, 4.97, 6.539], [8.32, 0.79, 3.661], [9.368, 5.752, 9.366], [5.343, 8.179, 4.982], [4.244, 8.406, 1.944], [6.862, 10.251, 6.586], [6.152, 7.537, 7.671], [7.873, 4.748, 0.542], [3.293, 3.601, 6.838], [9.449, 2.91, 10.247], [8.846, 1.176, 7.069], [5.403, 0.451, 3.259], [10.216, 1.536, 5.107], [2.523, 0.579, 8.712], [5.218, 10.473, 0.348], [1.586, 3.991, 9.705], [2.893, 0.283, 1.942], [2.273, 6.753, 9.879], [4.559, 4.487, 9.268], [1.893, 1.803, 4.083], [2.573, 9.949, 4.239], [5.286, 5.441, 3.694], [7.221, 9.751, 1.849], [5.022, 1.614, 8.143], [7.644, 8.325, 10.218], [10.243, 2.82, 2.513], [4.466, 1.132, 5.825], [3.967, 2.264, 10.514], [7.759, 0.362, 9.407], [3.175, 5.821, 1.418], [4.717, 7.434, 10.183], [4.916, 3.983, 1.478], [7.619, 6.277, 4.477], [9.44, 8.612, 2.663], [4.261, 9.529, 7.468], [9.239, 3.747, 5.202], [10.628, 0.237, 8.888], [4.346, 3.018, 4.035], [0.515, 2.799, 7.529], [9.244, 8.655, 8.078], [6.987, 2.773, 9.424], [1.982, 0.498, 6.386], [1.341, 1.374, 0.253], [8.241, 8.733, 4.94], [6.572, 6.97, 2.135], [0.845, 6.008, 7.399]], "Sn": [[3.24, 8.168, 8.637], [1.192, 1.674, 2.214], [3.228, 0.384, 10.611], [4.982, 3.144, 5.927], [6.985, 1.252, 7.72], [7.945, 7.157, 8.581], [2.472, 5.313, 6.461], [3.508, 4.624, 3.104], [10.515, 7.785, 6.705], [9.271, 9.719, 9.848], [6.007, 8.426, 0.768], [3.253, 4.193, 0.191], [9.509, 4.449, 1.651], [7.851, 4.864, 6.125], [3.713, 0.998, 4.008], [0.519, 2.188, 9.349], [6.533, 4.865, 2.086], [10.682, 7.47, 1.566], [0.614, 5.771, 9.472], [8.697, 10.572, 5.522]]}}, "structure_relaxed_by_dft": {"cubic_cell_side_angstrom": 10.677, "positions_angstrom": {"Al": [[3.593, 0.567, 7.249], [2.848, 9.243, 2.673], [5.688, 8.839, 6.507], [0.984, 0.341, 4.835], [3.166, 7.478, 0.698], [8.133, 1.647, 10.584], [9.054, 2.491, 3.885], [5.322, 5.826, 8.115], [5.203, 2.834, 9.406], [6.004, 7.022, 3.935], [8.177, 4.253, 9.348], [9.753, 2.673, 6.571], [1.055, 10.382, 7.609], [9.095, 10.36, 2.413]], "Ge": [[9.009, 7.371, 4.048], [6.171, 0.487, 1.741]], "O": [[2.397, 5.468, 4.531], [2.809, 9.123, 10.343], [9.265, 0.343, 0.739], [7.01, 1.891, 1.221], [1.8, 8.04, 1.928], [9.532, 6.162, 2.702], [10.448, 8.195, 10.453], [0.166, 0.081, 3.01], [2.311, 3.399, 1.893], [6.844, 2.567, 6.07], [3.713, 6.494, 7.48], [8.667, 3.787, 7.648], [10.593, 7.161, 4.832], [8.775, 6.51, 6.823], [7.962, 3.777, 2.976], [10.59, 9.828, 6.014], [0.316, 5.529, 0.809], [1.435, 8.628, 7.72], [6.899, 5.469, 8.89], [5.817, 4.947, 6.531], [8.302, 0.791, 3.656], [9.34, 5.752, 9.358], [5.325, 8.187, 4.956], [4.239, 8.388, 1.948], [6.847, 10.231, 6.578], [6.128, 7.528, 7.654], [7.846, 4.737, 0.536], [3.286, 3.566, 6.835], [9.439, 2.919, 10.229], [8.839, 1.181, 7.05], [5.408, 0.464, 3.265], [10.205, 1.546, 5.092], [2.515, 0.581, 8.696], [5.221, 10.456, 0.349], [1.584, 3.989, 9.679], [2.887, 0.267, 1.942], [2.274, 6.734, 9.861], [4.555, 4.482, 9.249], [1.893, 1.794, 4.07], [2.565, 9.916, 4.246], [5.255, 5.427, 3.694], [7.225, 9.737, 1.852], [5.014, 1.606, 8.129], [7.632, 8.316, 10.204], [10.222, 2.812, 2.505], [4.467, 1.117, 5.813], [3.96, 2.258, 10.494], [7.748, 0.361, 9.388], [3.163, 5.816, 1.423], [4.712, 7.419, 10.166], [4.906, 3.973, 1.465], [7.589, 6.259, 4.475], [9.422, 8.596, 2.658], [4.249, 9.51, 7.455], [9.226, 3.749, 5.189], [10.604, 0.249, 8.864], [4.331, 3.007, 4.02], [0.536, 2.813, 7.5], [9.22, 8.654, 8.057], [6.978, 2.768, 9.396], [1.981, 0.509, 6.375], [1.343, 1.367, 0.247], [8.238, 8.704, 4.957], [6.56, 6.958, 2.136], [0.834, 6.0, 7.389]], "Sn": [[3.235, 8.143, 8.616], [1.186, 1.667, 2.204], [3.227, 0.38, 10.593], [4.976, 3.13, 5.904], [6.978, 1.251, 7.707], [7.92, 7.155, 8.565], [2.444, 5.268, 6.458], [3.483, 4.609, 3.095], [10.485, 7.776, 6.684], [9.26, 9.701, 9.832], [5.999, 8.414, 0.771], [3.246, 4.194, 0.187], [9.486, 4.428, 1.63], [7.84, 4.859, 6.112], [3.707, 0.984, 4.002], [0.534, 2.191, 9.321], [6.516, 4.851, 2.09], [10.657, 7.443, 1.57], [0.606, 5.772, 9.456], [8.674, 10.55, 5.51]]}}, "run_times": ["melt and quench on the learned potential PET-MAD-S 1.6 (with VASP's single points, to correct its pressure), 6 runs (101 to 104 atoms): 2,499 to 4,448 s each on 16 vCPUs (AMD EPYC, Intel Xeon).", "r²SCAN+rVV10 relaxation in VASP, 6 runs (101 to 104 atoms): 526 to 1,012 s each on 16 vCPUs (AMD EPYC, Intel Xeon).", "r²SCAN response to a field in VASP, 4 runs (101 to 104 atoms): 1,875 to 2,525 s each on 16 vCPUs (AMD EPYC).", "r²SCAN+rVV10 force constants in VASP, 4 runs (101 to 104 atoms): 1,171 to 1,343 s each on 16 vCPUs (AMD EPYC, Intel Xeon).", "r²SCAN+rVV10 elastic constants in VASP, 6 runs (101 to 104 atoms): 1,706 to 3,815 s each on 16 vCPUs (AMD EPYC, Intel Xeon).", "HSE06 levels in VASP, 4 runs (101 to 104 atoms): 235 to 419 s each on 16 vCPUs (AMD EPYC).", "r²SCAN optical spectrum in VASP, 4 runs (101 to 104 atoms): 1,195 to 1,978 s each on 16 vCPUs (AMD EPYC, Intel Xeon)."]}